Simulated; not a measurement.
{"formula": "CoZrF6", "space_group": "R-3", "property": "altermagnetism and spin splitting", "method": {"name": "r²SCAN+U (U = 2.3 eV on Co)", "program": "dft", "known_error": "Its classing of a given order agreed with a second analysis for all 137 antiferromagnets in our tests, so it is as sure as the calculated order and structure."}, "notes": ["These values belong to the calculated collinear order, which may well not be the real one, and another order would have others.", "The remaining notes are on the crystal's structure and ground state.", "In our tests on five chlorides and bromides, the gap in r²SCAN with a U was up to 1.5 eV too narrow. We have tested no fluoride, whose gap may be several eV too narrow.", "r²SCAN+U can choose the wrong magnetic order, or give one to a crystal that really has none."], "structure": {"cell": {"a": 5.481, "c": 13.911}, "sites": [["Co", "3a", 0, 0, 0], ["Zr", "3b", 0, 0, 0.5], ["F", "18f", -0.0028, 0.4074, 0.7498]], "relaxed_in": "r²SCAN+U (U = 2.3 eV on Co)", "starting_structure": "a measured one from the Crystallography Open Database"}, "values": {"is_altermagnet": false, "largest_spin_moment_within_a_sphere_μB": 2.66}, "ground_state": {"method": "r²SCAN+U", "program": "dft", "energy_above_hull_meV_per_atom": 21, "magnetic_order": "antiferromagnetic"}, "notes_on_the_results": {"notes": ["In the calculated order, spins are parallel out to 5.48 Å, and opposed in all of the Co–Co pairs at 5.61 Å and in all at 7.85 Å. The real crystal's pattern can be another.", "It isn't an altermagnet, since a translation takes one spin's atoms to the other's, which makes the two spins' bands the same at every k-point. None of the orders that were searched is one."]}}